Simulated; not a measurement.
{"formula": "SrInAlTe4", "space_group": "P4/nbm", "property": "Bader charges", "method": {"name": "r²SCAN+rVV10, with Bader's analysis of the density", "program": "our DFT code", "known_error": "In our tests on over 100 crystals, our DFT code's and VASP's mean charges of an element differed by 0.01 e in the median, and by about 0.3 e at most, in perchlorates, where our DFT code's match a calculation with all the electrons."}, "notes": ["A Bader charge is not an oxidation state: in a salt it's usually smaller, and in an alloy it also counts how the atoms share the space.", "Our own script averages the atoms' charges, and gives any maximum of the density on a bond between two like atoms of a non-metal or metalloid to those atoms.", "The values leave out spin–orbit coupling.", "The remaining notes are on the crystal's structure and ground state.", "Without spin–orbit coupling, a narrow gap in r²SCAN+rVV10 of a compound of Sb, Te, Hg or Tl can be too wide as well as too narrow.", "With spin–orbit coupling a gap in r²SCAN+rVV10 is usually too narrow, so it needn't be nearer the real one than the gap without."], "structure": {"origin_choice": 2, "cell": {"a": 8.339, "c": 7.005}, "sites": [["Sr", "2a", 0.25, 0.25, 0], ["In", "2d", 0.75, 0.25, 0.5], ["Al", "2c", 0.75, 0.25, 0], ["Te", "8m", 0.073, 0.927, 0.2329]], "relaxed_in": "r²SCAN+rVV10", "starting_structure": "a calculated one, made by putting other elements into a structure from the Materials Project or the Crystallography Open Database and relaxing it with the learned potential PET-OMat"}, "values": {"mean_charges_e": {"Sr": 1.52, "In": 0.85, "Al": 1.98, "Te": -1.09}, "mean_basin_volumes_Å3": {"Sr": 21.3, "In": 22.6, "Al": 8.1, "Te": 46.6}}, "ground_state": {"method": "r²SCAN+rVV10", "program": "our DFT code", "energy_above_hull_meV_per_atom": 0, "magnetic_order": "none"}, "notes_on_the_results": {"notes": ["The basins leave out 2% of the cell, where the density is under 0.001 electrons per bohr³."]}, "run_times": {"this_property": ["Our DFT code, r²SCAN+rVV10 single point with Bader charges (14 atoms, 96 k-points): 39 s on 4 vCPUs (AMD EPYC)."]}}